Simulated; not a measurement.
{"formula": "Ti2SnTaO8", "space_group": "Cmmm", "property": "magnetic ordering temperature, exchange couplings and magnons", "method": {"name": "r²SCAN+U (U = 1.4 eV on Ti) fit to collinear orders' energies, with a classical Monte Carlo", "program": "The DFT code and UppASD 6.0.2", "known_error": "On oxides and fluorides with a U it was mostly too low, and came within a quarter of the measured ordering temperature for 7 of 9 in our first test but only 1 of 11 in a second, where it gave 0.1 to 2 times the measured one, and it was far too high for a ferromagnetic iodide."}, "notes": ["These values belong to the calculated collinear order, which may well not be the real one, and another order would have others.", "The couplings are from the energies of collinear orders, with the relaxed crystal held. 21 runs were made, in cells of up to 48 atoms, of which 2 are left out, for moments that changed their sizes or directions. The k-meshes have 36 to 144 points. The order's distortion, which is averaged out of the structure, is left out of these runs too. It lowers the calculated order, so the model can understate that order's stability and its ordering temperature.", "The model leaves out anisotropy, which can hold a collinear order against a small gain.", "The Curie–Weiss temperature is much rougher than an ordering temperature, and can have the wrong sign where couplings compete.", "A coupling's neighbours are the number of such pairs that an atom of its first site has, on average.", "With the same couplings, quantum spins S would have mean-field and Curie–Weiss temperatures (S + 1)/S times as large as these classical ones.", "With a U the couplings and magnons may still be too strong. Classical spins order too low, which can hide that in the temperature.", "The values leave out spin–orbit coupling.", "The remaining notes are on the crystal's structure and ground state.", "r²SCAN+U can choose the wrong magnetic order, or give one to a crystal that really has none.", "A U can give moments to a compound with one d electron that really has none, as it does the metal SrVO₃, and VO₂, whose ions really pair."], "caution": "Some of these results are doubtful; see the notes after them.", "structure": {"cell": {"a": 6.606, "b": 6.658, "c": 6.165}, "sites": [["Ti", "4k", 0, 0, 0.2489], ["Sn", "2b", 0.5, 0, 0], ["Ta", "2c", 0.5, 0, 0.5], ["O", "4g", 0.1933, 0, 0], ["O", "4h", 0.2, 0, 0.5], ["O", "8n", 0, 0.3004, 0.2602]], "relaxed_in": "r²SCAN+U (U = 1.4 eV on Ti)", "starting_structure": "a calculated one from the Alexandria database"}, "values": {"neel_temperature_K": null, "mean_field_temperature_K": null, "curie_weiss_temperature_K": 107, "model_keeps_the_order": false, "magnon_bandwidth_meV": null, "mean_spins_with_what_they_induce_μB": {"Ti": 0.5}, "chief_couplings": [{"pair": "Ti–Ti", "distance_Å": 3.07, "neighbours": 1, "spins": "half opposed", "J_meV": 23.7}, {"pair": "Ti–Ti", "distance_Å": 3.1, "neighbours": 1, "spins": "half opposed", "J_meV": 19.1}, {"pair": "Ti–Ti", "distance_Å": 6.17, "neighbours": 2, "spins": "opposed", "J_meV": -7.6}]}, "ground_state": {"method": "r²SCAN+U", "program": "dft", "energy_above_hull_meV_per_atom": 66, "magnetic_order": "antiferromagnetic"}, "notes_on_the_results": {"notes": ["Those differ slightly, which adds to the error of any difference between the runs, and can by itself fail a check.", "They are fitted to E = −Σ J e·e over pairs of unit vectors, so a positive J favours parallel spins. There are 7 couplings, out to 6.6 Å, which take in those of longer bonds. Of the couplings, 4 are too small to tell from none, and taken as none. The fit misses the energies by 1.5 meV per spin, where those energies span 45 meV per spin. So large a misfit could hide weak couplings that matter, so the results are rough. One of the orders lies 7.0 meV per spin below the calculated order.", "All of one atom's couplings add up to: Ti +15.1 meV. In such a sum each counts as positive where it favours this order. In the model, parallel spins lie 6.3 meV per spin below this order, with the structure held.", "Cooled in UppASD, the model ends in a spiral or canted state, 7.6 meV per spin below this order. That gain is 50.3% of the cooled state's energy. In that state the Ti–Ti pairs at 3.07 Å that are opposed in this order have a mean cosine of +0.77, and the Ti–Ti pairs at 3.10 Å that are opposed in this order have a mean cosine of +0.61.", "In a classical Monte Carlo (UppASD) the cooled state orders at 2.9 K, against 118 K in mean field. Since that state isn't the collinear order that was calculated, neither of its temperatures is given as a value. Its couplings of over a twentieth of the strongest join the spins only into chains. The Monte Carlo's figure then rests on what little holds the order together, and on the shape of the sample that was simulated, so it isn't given as a value. Whether and where the real crystal orders would also depend on quantum fluctuations and on the anisotropy, which is left out.", "The remaining notes are on the crystal's structure and ground state.", "In its magnetic order, a distortion shifts atoms by up to 0.07 Å, which is averaged out in the structure that is given."]}, "run_times": {"this_property": ["r²SCAN+U single point, 17 runs (spin-polarised): from 10 s to 55 s (both of those: 24 atoms, 72 k-points) on 16 vCPUs (AMD EPYC), summing to 4.7 min.", "r²SCAN+U single point (12 atoms, 144 k-points, spin-polarised): 14 s on 4 vCPUs (AMD EPYC).", "r²SCAN+U single point (12 atoms, 144 k-points, spin-polarised): 64 s on 4 vCPUs (AMD EPYC).", "r²SCAN+U single point, 2 runs (24 atoms, 72 k-points, spin-polarised): 16 to 23 s each on 16 vCPUs (AMD EPYC).", "UppASD, classical Heisenberg Monte Carlo temperature scan with the model's ground state (8 spins and 16 couplings per cell, supercells of some thousands of spins): 3.5 min on 16 vCPUs (AMD EPYC).", "Together these used 2.5 vCPU-hours."]}}